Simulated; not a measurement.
{"formula": "KLaS2", "space_group": "R-3m", "property": "point defect", "of": {"defect": "interstitial H"}, "method": {"name": "HSE06 supercell at one k-point, with the atoms held where r²SCAN+rVV10 left them after a search in PBEsol, and corrected for its size", "program": "VASP 6.6.1, with our DFT code for the band gap and the permittivities, and pydefect 0.10.1 for the correction", "known_error": "Hydrogen's levels were 0.09 eV from measured ones on average in eight semiconductors, though in wide gaps it came out deep where a shallow state is also seen."}, "notes": ["Charges from +1 to −1 were calculated, in a supercell of 48 atoms whose images lie 11.5 Å apart. There, at one mean-value k-point, away from Γ, VASP relaxed ten defect structures with PBEsol, and then, with r²SCAN+rVV10, the best at each charge that the defect held. A relaxation stops, often at its first step in the second functional, once it is predicted to gain under 4 meV more in the first or 8 meV in the second, and that gain is counted. One that runs out of steps may have up to 50 meV left. The size correction (after Kumagai and Oba) uses a static permittivity of 7.2 to 13.9 by axis.", "Only its likeliest places were calculated, so a lower one may have been missed. Only the nearest neighbours are listed, so longer bonds may be left out.", "The remaining notes are on the crystal's structure and ground state.", "The gap in r²SCAN+rVV10 is typically 20 to 30% too narrow, by our tests."], "caution": "Some of these results are doubtful; see the notes after them.", "values": {"host_band_gap_eV": 3.49, "stable_charges": [1, -1], "transition_levels": [{"charges": "+1/-1", "above_valence_band_eV": 2.3, "below_conduction_band_eV": 1.19}]}, "structure": {"cell": {"a": 4.273, "c": 21.747}, "sites": [["K", "3a", 0, 0, 0], ["La", "3b", 0, 0, 0.5], ["S", "6c", 0, 0, 0.2374]], "relaxed_in": "r²SCAN+rVV10", "starting_structure": "a measured one from the Crystallography Open Database"}, "ground_state": {"method": "r²SCAN+rVV10", "program": "our DFT code", "energy_above_hull_meV_per_atom": 0, "magnetic_order": "none"}, "notes_on_the_results": {"notes": ["VASP then ran HSE06 on four of the defect's structures and on the perfect cell, with the atoms held. Those are the states that were stable in r²SCAN or might become so, and the hybrid hasn't tested any other charge. The valence-band top is the perfect cell's highest level, moved by r²SCAN's step from its k-point to the true top, and the gap of 3.5 eV is HSE06's by our DFT code.", "As the Fermi level rises through the gap, the defect's charge goes from +1 to −1. (+1/−1) lies 2.30 eV above the valence-band top and 1.19 eV below the conduction-band bottom. It takes more than one electron at once (negative U), and there the charge 0 lies 0.68 eV higher.", "Counting from the valence-band top, the study from r²SCAN+rVV10's energies, in the same gap, has (+1/−1) at 2.18 eV.", "At a charge of +1, it has 1 S at 1.35 Å. At a charge of −1, it has 3 La at 2.38 Å, 4 S at 2.62 to 2.77 Å and 1 K at 2.78 Å.", "Much of the conduction-band bottom lies on La, whose 4f levels r²SCAN+rVV10 misplaces, so the defect's levels are less sure than usual.", "HSE06 often makes so wide a gap too narrow, by a few tenths of an eV or, in the widest, by over 2 eV, so levels may lie further from one edge or both than is given, and one just inside the true gap may be missed."]}, "run_times": {"this_property": ["Our DFT code, r²SCAN single point, 2 runs (4 atoms): 4 s (108 k-points) and 5 s (392 k-points) on 4 vCPUs (AMD EPYC).", "Our DFT code, r²SCAN single point with band energies, 2 runs (4 atoms, 108 k-points): 5 s (bands at 68 k-points) and 6 s (bands at 8 k-points) on 4 vCPUs (AMD EPYC).", "Our DFT code, HSE06 single point with band energies (4 atoms, 108 k-points, bands at 1 k-point): 20 s on 16 vCPUs (Intel Xeon).", "Our DFT code, r²SCAN single point with band energies (4 atoms, 196 k-points, bands at 4 k-points): 5 s on 4 vCPUs (Intel Xeon).", "Our DFT code, r²SCAN DFPT Γ-point phonons, permittivity and Born charges with their ground state (4 atoms, 108 k-points, further k-points of its own for the field's response): 33 s on 4 vCPUs (Intel Xeon).", "pydefect, finite-size charge corrections, 17 runs: 2 to 4 s each on 4 vCPUs, summing to 42 s.", "Its runs, timed or not, include those on the perfect crystal, and the semilocal search for the defect's structures."]}}